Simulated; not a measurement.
{"material": "amorphous InGaZnO₄", "defect": "interstitial O", "method": "These results are calculated by density functional theory, in the hybrid HSE06 unless a key names another functional. The film is modelled by 6 periodic cells, with no surface, which were chosen from 8 for a low energy and a wide gap. First the learned potential PET-MAD-S 1.6 quenched them from the melt at about 60 K/ps, with springs to keep hot anions from pairing. r²SCAN then aged each by keeping whichever of over 100 local disturbances lowered it, and r²SCAN+rVV10 relaxed it to zero stress. Plain r²SCAN then relaxed its atoms once more. Each site is a random hollow of a cell. The film only relaxes about the defect, and isn't melted or annealed with it. The search can move the defect by a bond or more, and to another place at each charge. Our plane-wave PAW DFT code relaxed each charge at fixed volume and spin, first in r²SCAN (500 eV) from distorted starts and from the neighbouring charges' structures, and then in HSE06 (450 eV) from the best of those, at the k-point (¼, ¼, ¼), with Γ too for the band edges. Spin–orbit coupling and zero-point motion are left out. Charged cells have Kumagai and Oba's correction, and vertical levels that of Gake et al., both in our own code, with the film's dielectric constants from perturbation theory in r²SCAN, at Γ in one to three of its cells.", "known_error": "In our tests, mostly on vacancies, H and main-group guests in oxides and nitrides, a site's thermodynamic level in HSE06 moved by 0.05 eV in VASP at the same structures (root mean square), by 0.2 in a cell four times as large, and by 0.2 with 60% more starts, which moved a mean of six sites by 0.1. Most hardly moved, and a few by 1 eV or more. Those starts moved HSE06's vertical levels by 0.4 eV, and formation energies in both HSE06 and r²SCAN by 0.2, apart from two sites in Si₃N₄. Where we compared them, HSE06's gaps of such cells lay from about 1.5 eV under measured ones (SiO₂ and AlN) to about 1 over (Nb₂O₅), so whether a level near an edge is in a real film's gap isn't settled.", "check_against_measurements": "In HSE06, eleven vertical levels in amorphous oxides were 0.9 eV from measured absorption, photoemission and detrapping energies (root mean square), which misses our bar of 0.6, though an absorption also has the attraction that these leave out. The error in a change was 1.2 eV, against 2.1 for predicting none. HSE06's thermodynamic levels in two silicate glasses failed against redox potentials in melts: under 80% of pairs were in order, and changes were worse than predicting none. A melt compensates each charge and these cells don't, and the errors follow the defect's charge, by about 1 eV for each unit.", "definitions": "A level is the Fermi level at which two relaxed charges are equal in energy, whatever barrier lies between them. A vertical level keeps the atoms of its first charge, and has no attraction between electron and hole. Each method's edges are its own highest filled and lowest empty levels of the same cell with nothing added. They can be tail states, and they and the film's own traps can lie on the miscoordinated atoms that a fast quench leaves. U is the level at which a charge gains an electron less that at which it loses one. It is given only at sites where every carrier is on or beside the defect, so its mean needn't be the difference of the mean levels. A carrier counts as spread if under about half of it lies in a sphere of 15 atoms' volume. So small a cell can't hold a shallow, hydrogen-like state. A state with no unpaired electron is spin-restricted. Each method has its own state of each charge, which is the lowest that it found, except that one with a spread carrier has to be 0.7 eV lower to count, and one with a carrier trapped elsewhere 0.5 eV. Charges that weren't tried can be lower, as the film itself can trap further carriers. A bond is any contact within 0.45 Å of the covalent radii's sum that no third atom bridges at over 80°. Formation energies have the Fermi level at the method's own valence edge, and exchange atoms with O₂ molecules. They leave out what the glass itself gained, where undoing the defect shows a gain.", "charges_tried": ["+1", "0", "−1", "−2"], "sites": 6, "levels": [{"charges": "+1/0", "above_valence_edge_in_hse06_ev": {"mean": 1.06, "standard_deviation": 0.22, "sites": 6}, "below_conduction_edge_in_hse06_ev": {"mean": 1.63, "standard_deviation": 0.17, "sites": 6}, "above_valence_edge_by_site_in_hse06_ev": [1.03, 0.79, 0.92, 1.3, 0.96, 1.33], "above_valence_edge_in_r2scan_ev": {"mean": 0.13, "standard_deviation": 0.22, "sites": 6}}, {"charges": "0/−1", "above_valence_edge_in_hse06_ev": {"mean": 2.07, "standard_deviation": 0.11, "sites": 6}, "below_conduction_edge_in_hse06_ev": {"mean": 0.62, "standard_deviation": 0.08, "sites": 6}, "above_valence_edge_by_site_in_hse06_ev": [2.11, 2.15, 2.05, 2.17, 1.86, 2.06], "above_valence_edge_in_r2scan_ev": {"mean": 0.91, "standard_deviation": 0.05, "sites": 6}}, {"charges": "−1/−2", "above_valence_edge_in_hse06_ev": {"mean": 1.41, "standard_deviation": 0.25, "sites": 6}, "below_conduction_edge_in_hse06_ev": {"mean": 1.28, "standard_deviation": 0.25, "sites": 6}, "above_valence_edge_by_site_in_hse06_ev": [1.57, 1.34, 1.21, 1.14, 1.34, 1.83], "above_valence_edge_in_r2scan_ev": {"mean": 0.63, "standard_deviation": 0.2, "sites": 6}}, {"charges": "0/−2", "above_valence_edge_in_hse06_ev": {"mean": 1.74, "standard_deviation": 0.13, "sites": 6}, "below_conduction_edge_in_hse06_ev": {"mean": 0.95, "standard_deviation": 0.12, "sites": 6}, "above_valence_edge_by_site_in_hse06_ev": [1.84, 1.75, 1.63, 1.65, 1.6, 1.94], "above_valence_edge_in_r2scan_ev": {"mean": 0.77, "standard_deviation": 0.12, "sites": 6}}], "vertical_levels": [{"from_charge": "+1", "to_charge": "0", "above_valence_edge_in_hse06_ev": {"mean": 3.09, "standard_deviation": 0.37, "sites": 6}, "below_conduction_edge_in_hse06_ev": {"mean": -0.4, "standard_deviation": 0.37, "sites": 6}, "above_valence_edge_by_site_in_hse06_ev": [3.01, 3.4, 2.81, 2.78, 2.84, 3.67], "notes_on_hse06": ["At 5 of the 6 sites it lies within the conduction band."]}, {"from_charge": "−1", "to_charge": "−2", "above_valence_edge_in_hse06_ev": {"mean": 3.25, "standard_deviation": 0.51, "sites": 6}, "below_conduction_edge_in_hse06_ev": {"mean": -0.56, "standard_deviation": 0.53, "sites": 6}, "above_valence_edge_by_site_in_hse06_ev": [3.7, 2.98, 3.25, 2.4, 3.39, 3.79], "notes_on_hse06": ["At 5 of the 6 sites it lies within the conduction band."]}, {"from_charge": "−2", "to_charge": "−1", "above_valence_edge_in_hse06_ev": {"mean": 0.31, "standard_deviation": 0.14, "sites": 3}, "below_conduction_edge_in_hse06_ev": {"mean": 2.32, "standard_deviation": 0.01, "sites": 3}, "above_valence_edge_by_site_in_hse06_ev": [null, 0.31, null, null, 0.17, 0.45], "notes_on_hse06": ["At 3 of the 6 sites there is no value, as a carrier lay away from the defect, the orbital nearest the gap wasn't the defect's, the changed state wasn't found on it, or a calculation failed. The mean leaves such sites out."]}], "u_by_charge_in_hse06_ev": {"0": {"mean": 1.01, "standard_deviation": 0.23, "sites": 6}, "−1": {"mean": -0.66, "standard_deviation": 0.29, "sites": 6}}, "states_in_hse06": [{"charge": "+1", "sites_by_where_its_carriers_lie": {"on or beside the defect": 6}, "sites_where_it_is_the_lowest_of_the_charges_tried_somewhere_in_the_gap": 6, "sites_by_unpaired_electrons": {"1": 6}, "sites_by_element_with_most_spin": {"O": 6}, "sites_with_a_new_bond_between_anions": {"O–O": 6}, "formation_energy_in_hse06_ev": {"mean": 0.11, "standard_deviation": 0.25, "sites": 6}, "formation_energy_in_r2scan_ev": {"mean": 0.84, "standard_deviation": 0.24, "sites": 6}}, {"charge": "0", "sites_by_where_its_carriers_lie": {"on or beside the defect": 6}, "sites_where_it_is_the_lowest_of_the_charges_tried_somewhere_in_the_gap": 6, "sites_by_unpaired_electrons": {"0": 6}, "sites_with_a_new_bond_between_anions": {"O–O": 6}, "formation_energy_in_hse06_ev": {"mean": 1.16, "standard_deviation": 0.09, "sites": 6}, "formation_energy_in_r2scan_ev": {"mean": 0.97, "standard_deviation": 0.09, "sites": 6}}, {"charge": "−1", "sites_by_where_its_carriers_lie": {"on or beside the defect": 6}, "sites_where_it_is_the_lowest_of_the_charges_tried_somewhere_in_the_gap": 0, "sites_by_unpaired_electrons": {"1": 6}, "sites_by_element_with_most_spin": {"O": 6}, "formation_energy_in_hse06_ev": {"mean": 3.23, "standard_deviation": 0.17, "sites": 6}, "formation_energy_in_r2scan_ev": {"mean": 1.87, "standard_deviation": 0.12, "sites": 6}}, {"charge": "−2", "sites_where_it_is_the_lowest_of_the_charges_tried_somewhere_in_the_gap": 6, "sites_by_unpaired_electrons": {"0": 6}, "formation_energy_in_hse06_ev": {"mean": 4.63, "standard_deviation": 0.31, "sites": 6}, "formation_energy_in_r2scan_ev": {"mean": 2.5, "standard_deviation": 0.26, "sites": 6}}], "film": {"cells": 6, "atoms_in_a_cell": {"Ga": 15, "In": 15, "O": 60, "Zn": 15}, "atoms_of_all_its_cells_by_number_of_bonds_in_r2scan": {"Ga": {"4": 48, "5": 37, "6": 5}, "In": {"5": 43, "6": 47}, "O": {"2": 1, "3": 147, "4": 210, "5": 2}, "Zn": {"3": 1, "4": 60, "5": 28, "6": 1}}, "density_in_r2scan_rvv10_g_per_cm3": 6.09, "static_dielectric_constant_in_r2scan": 12.78, "electronic_dielectric_constant_in_r2scan": 4.14, "gap_in_hse06_ev": 2.69, "gap_in_r2scan_ev": 1.5, "cells_found_to_trap_one_hole_stably_with_nothing_added_in_hse06": "6 of 6", "level_of_that_hole_above_valence_edge_in_hse06_ev": {"mean": 0.62, "standard_deviation": 0.11, "sites": 6}, "cells_found_to_trap_one_electron_stably_with_nothing_added_in_hse06": "0 of 6"}, "run_times": ["a batch of r²SCAN relaxations in our DFT code, 202 runs (105 to 106 atoms): 16 to 1,188 s each on 16 vCPUs (AMD EPYC, Intel Xeon).", "a batch of r²SCAN single points in our DFT code, 6 runs (105 atoms): 10 to 14 s each on 16 vCPUs (AMD EPYC).", "a batch of HSE06 relaxations in our DFT code, 59 runs (2 to 106 atoms): 22 to 1,650 s each on 16 vCPUs (AMD EPYC).", "a batch of HSE06 single points in our DFT code, 12 runs (105 to 106 atoms): 35 to 581 s each on 16 vCPUs (AMD EPYC)."]}